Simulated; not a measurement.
{"formula": "Mn3PtO8", "space_group": "R-3m", "property": "one free layer's structure and bands, and the energy to peel it off the crystal", "method": {"name": "r²SCAN+U+rVV10 (U = 1.7 eV on Mn), with HSE06 for the gap that is marked so", "program": "dft", "known_error": "Layers with moments or a Hubbard U are all but untested against measurement, and in our tests of r²SCAN+rVV10 on others its exfoliation energies lay within the wide scatter of measurements for three crystals and 35% under the one measurement for a fourth, the gaps of 11 monolayers were on average a fifth narrower than tunnelling spectra give on a substrate (which itself narrows them), and the ionisation energies of three dichalcogenides were within 0.15 eV of the usual values on a substrate, so that with the narrow gaps their affinities came out 0.4 to 0.6 eV too large, while wide-gap BN's ionisation energy was 1.5 eV too small. Those tests were all without HSE06."}, "notes": ["Here k is in the reciprocal vectors of the layer's cell.", "The layer's gap and levels depend on the Hubbard U, and on the program: in our tests on three such layers, two programs' gaps differed by 0.03 to 0.5 eV.", "The layer's other figures leave out spin–orbit coupling.", "The free layer keeps the order of spins that it has within the crystal, and no other was tried.", "The shortest contact between the crystal's layers is O–O.", "The layer was relaxed with about 14 Å of vacuum between its images, keeping its symmetry, and wasn't tested for distortions or unstable vibrations. Its cell is converged to about 0.3% by its stress, with any steps made between relaxations in fixed cells.", "The space group and the ground state are the bulk crystal's, as are the sizes of the errors in the later notes, though their warnings about the method hold for the layer too.", "The remaining notes are on the crystal's structure and ground state.", "In our tests on oxides, the gap in r²SCAN with a U missed measured ones by 0.5 eV on average, and was about as often too wide as too narrow.", "With spin–orbit coupling a gap in r²SCAN+U+rVV10 is usually too narrow, so it needn't be nearer the real one than the gap without.", "r²SCAN+U+rVV10 can choose the wrong magnetic order, or give one to a crystal that really has none."], "caution": "Some of these results are doubtful; see the notes after them.", "values": {"exfoliation_energy_meV_per_Å2": 22.8, "exfoliation_energy_meV_per_atom": 57, "layer_band_gap_eV": 1.87, "layer_gap_is_direct": null, "layer_least_direct_gap_within_one_spin_eV": 1.88, "layer_least_direct_gap_at": "M", "layer_band_gap_hse06_eV": 3.04, "layer_band_gap_with_spin_orbit_eV": 1.69, "layer_ionisation_energy_eV": 8.05, "layer_electron_affinity_eV": 6.18, "layer_magnetic_order": "ferromagnetic", "layer_net_moment_μB_per_formula_unit": 9.0, "layer_thickness_between_outermost_nuclei_Å": 1.93, "layer_strain_when_freed_percent": -0.3, "layer_spacing_in_the_crystal_Å": 4.37, "shortest_contact_between_layers_Å": 2.95}, "structure": {"free_layer": {"layer_group_in_its_standard_setting": "p-3m1", "cell": {"a": 5.839, "b": 5.839, "gamma": 120.0}, "columns": ["element", "x", "y", "height_Å", "moment_within_its_sphere_μB"], "atoms": [["Mn", 0.0, 0.5, 0.0, 2.74], ["Mn", 0.5, 0.0, 0.0, 2.74], ["Mn", 0.5, 0.5, 0.0, 2.74], ["Pt", 0.0, 0.0, 0.0, 0.01], ["O", 0.3476, 0.1738, -0.963, -0.04], ["O", 0.8262, 0.1738, -0.963, -0.04], ["O", 0.8262, 0.6524, -0.963, -0.04], ["O", 0.3333, 0.6667, -0.943, -0.07], ["O", 0.6667, 0.3333, 0.943, -0.07], ["O", 0.1738, 0.3476, 0.963, -0.04], ["O", 0.1738, 0.8262, 0.963, -0.04], ["O", 0.6524, 0.8262, 0.963, -0.04]], "relaxed_in": "r²SCAN+U+rVV10 (U = 1.7 eV on Mn)"}, "bulk_crystal": {"cell": {"a": 5.857, "c": 13.121}, "sites": [["Mn", "9d", 0.5, 0, 0.5], ["Pt", "3b", 0, 0, 0.5], ["O", "6c", 0, 0, 0.2385], ["O", "18h", 0.1597, 0.8403, 0.0939]], "relaxed_in": "r²SCAN+U+rVV10 (U = 1.7 eV on Mn)", "starting_structure": "a calculated one from the Alexandria database"}}, "ground_state": {"method": "r²SCAN+U+rVV10", "program": "dft", "energy_above_hull_meV_per_atom": 98, "magnetic_order": "ferromagnetic", "kind_of_order_is_decided_in_this_method": false}, "notes_on_the_results": {"notes": ["The layer's gap comes out indirect, with its valence top at a point near k = (0.25, 0.22) and its conduction bottom at M, but by under 0.1 eV, too little for the method to settle.", "In HSE06, by the DFT code, at the same positions and without spin–orbit coupling, the layer's gap is 3.04 eV. The crystal's gap in HSE06 is 2.61 eV.", "In the DFT code's r²SCAN+U+rVV10, the layer's gap is 1.69 eV with spin–orbit coupling and 1.87 eV without. The run with the coupling was started with the spins along the layer's normal.", "The remaining notes are on the crystal's structure and ground state.", "The magnetic order is undecided, since the lowest states are too close to rank with confidence.", "The gap depends on the order: in r²SCAN+U+rVV10 and on the same k-points, another state, with opposed spins and no net moment, has a gap that is 0.33 eV wider."]}, "run_times": {"this_property": ["r²SCAN+U+rVV10 single point, 7 runs (12 atoms, spin-polarised): from 14 s to 30 s (both of those: 112 k-points) on 4 vCPUs (AMD EPYC), summing to 2.4 min.", "r²SCAN+U+rVV10 single point (12 atoms, 112 k-points, spin-polarised): 8 s on 16 vCPUs (AMD EPYC).", "r²SCAN+U+rVV10 relaxation in a fixed cell, 3 runs (12 atoms, 16 k-points, spin-polarised, cell with vacuum, 4 steps): 6 to 11 s each on 16 vCPUs (AMD EPYC), summing to 23 s.", "r²SCAN+U+rVV10 single point with band energies, 7 runs (12 atoms, spin-polarised, cell with vacuum): from 8 s (36 k-points, bands at 13 k-points) to 13 s (16 k-points, bands at 33 k-points) on 16 vCPUs (AMD EPYC), summing to 80 s.", "HSE06 single point with band energies, 2 runs (12 atoms, spin-polarised): 49 s (4×4×4 k-mesh, bands at 1 k-point) and 53 s (36 k-points, bands at 2 k-points, cell with vacuum) on 16 vCPUs (AMD EPYC).", "r²SCAN+U+rVV10+SOC single point with band energies, 2 runs (12 atoms, 36 k-points, cell with vacuum): 76 s (bands at 13 k-points) and 1.8 min (with a search for the band edges over many further k-points) on 16 vCPUs (AMD EPYC).", "Together these used 1.9 vCPU-hours."]}}